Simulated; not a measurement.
{"formula": "La8As3PSe4", "space_group": "R-3m", "property": "orbital make-up of the electronic states", "method": {"name": "r²SCAN+rVV10, with Löwdin's projections of the states", "program": "our DFT code", "known_error": "In our tests on 61 crystals, our DFT code and VASP agreed within 0.05 eV on a centre and 1 point on a share nine times in ten, but another choice of orbitals often changes a share by 10 to 60% of itself, and typically moves a centre by 0.1 eV, or by 0.3 for an early metal's d and 0.7 for a metal's p."}, "notes": ["Our DFT code projects the states on free atoms' orbitals, made orthogonal by Löwdin's method, and our own script averages over energy, so counts and shares are approximate.", "A shell's centre is the mean energy of the middle 80% of its filled states, over all its element's atoms, and its marks are the means around their 10% and 90% points. Its count includes its share of the bonds, so a formally empty shell has one too.", "Energies are from the Fermi level, and states are counted down to −12 eV, or −17 for La 5d, As 4s, As 4p, P 3p and Se 4p. A shell may have gaps between its marks, so its centre is a mean and needn't be a level. Weight in a distant band can pull a mark far out, and the centre too.", "Densities of states are of both spins, and are converged to about 5%, except beside narrow peaks and in dips. Those at the Fermi level are averaged over about 0.1 eV, so beside a steep edge they take in its tail.", "The rest of the states lies in shells that aren't named, such as most elements' outer s, or in no orbital, as between the atoms. Most metals' empty p shells aren't projected on, so their neighbours' counts and shares take in part of that weight.", "The d shell of La is wide enough to take in part of the neighbours' states, so its weight in the filled states and at the Fermi level can be too high.", "The f shell of La is empty in the free atom, so its count is mixed in from other states, and its weight in the filled states and at the Fermi level depends much on the projection.", "These states are calculated without spin–orbit coupling, which would split Se 4p."], "structure": {"cell": {"a": 8.638, "c": 21.212}, "sites": [["La", "6c", 0, 0, 0.2473], ["La", "18h", 0.1648, 0.8352, 0.5797], ["As", "9d", 0.5, 0, 0.5], ["P", "3b", 0, 0, 0.5], ["Se", "3a", 0, 0, 0], ["Se", "9e", 0.5, 0, 0]], "relaxed_in": "r²SCAN+rVV10", "starting_structure": "a calculated one from the Alexandria database"}, "values": {"filled_shells": {"La 5d": {"electrons_per_atom": 2.0, "centre_eV": null, "lower_mark_eV": null, "upper_mark_eV": -0.4}, "La 4f": {"electrons_per_atom": 0.2, "centre_eV": -2.36, "lower_mark_eV": -4.8, "upper_mark_eV": -0.2}, "As 4s": {"electrons_per_atom": 1.4, "centre_eV": -10.56, "lower_mark_eV": -10.6, "upper_mark_eV": -10.5}, "As 4p": {"electrons_per_atom": 3.7, "centre_eV": -2.58, "lower_mark_eV": -3.4, "upper_mark_eV": -2.2}, "P 3p": {"electrons_per_atom": 3.8, "centre_eV": -2.65, "lower_mark_eV": -3.4, "upper_mark_eV": -2.3}, "Se 4p": {"electrons_per_atom": 4.5, "centre_eV": -4.2, "lower_mark_eV": -4.8, "upper_mark_eV": -3.1}}, "states_at_the_fermi_level_per_eV_per_atom": 0.41, "mean_states_per_eV_per_atom_in_ranges_from_the_fermi_level": {"−1.5 to 0 eV": 0.17, "−0.3 to 0 eV": 0.36, "0 to 0.3 eV": 0.39, "0 to 1.5 eV": 0.75}, "shares_at_the_fermi_level_percent": {"La 5d": 75, "La 4f": 13, "Se 4p": 4, "As 4p": 3, "P 3p": 1, "the rest": 4}, "states_at_the_fermi_level_per_eV_per_atom_of_its_element": {"La 5d": 0.62, "La 4f": 0.11, "As 4s": 0.001, "As 4p": 0.072, "P 3p": 0.06, "Se 4p": 0.062}}, "ground_state": {"method": "r²SCAN+rVV10", "program": "our DFT code", "energy_above_hull_meV_per_atom": 1, "magnetic_order": "none"}, "notes_on_the_results": {"notes": ["Part of La 5d lies far down, among the s bands, which pull its lower mark down to −8.7 eV, and can pull its centre too, which comes out at −3.13 eV, so neither is given as a value.", "Within 1.5 eV of the Fermi level the density of states, per eV and atom and averaged over about 0.1 eV, is highest (1.61) at the upper end of that range. Unaveraged, it is under 0.002, as in a gap or a very light band, from about −1.86 to −1.31 eV."]}, "run_times": {"this_property": ["Our DFT code, r²SCAN+rVV10 single point with density of states (16 atoms, 5×5×5 k-mesh, 10×10×10 k-mesh for the density of states): 60 s on 16 vCPUs (AMD EPYC)."]}}